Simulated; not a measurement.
{"formula": "ScHf2AgN", "space_group": "P4/mmm", "property": "plasma frequency and Fermi velocity", "method": {"name": "r²SCAN", "program": "The DFT code and BoltzTraP2 26.3.1", "known_error": "In our tests on 28 metals, its plasma frequencies missed the measured ones by 13% in the median and were mostly too high, most of all in the magnets Fe and FeSn, at 1.7 and 2.6 times the measured."}, "notes": ["BoltzTraP2 interpolated the bands from 231 irreducible k-points. The sums over the Fermi surface are at 300 K, without spin–orbit coupling. The plasma frequency is Drude's, unscreened. All electrons are taken to have one mean free path λ, which isn't calculated. Correlations that make electrons heavier are left out."], "values": {"plasma_frequency_eV": 3.27, "rms_fermi_velocity_1e5_m_per_s": 4.47, "resistivity_times_mean_free_path_1e-16_ohm_m2": 21.3, "lowest_plasma_frequency_eV": 2.65, "highest_plasma_frequency_eV": 3.54, "resistivity_times_mean_free_path_along_best_axis_1e-16_ohm_m2": 19.1, "resistivity_times_mean_free_path_along_worst_axis_1e-16_ohm_m2": 27.8}, "structure": {"cell": {"a": 4.402, "c": 4.397}, "sites": [["Sc", "1a", 0, 0, 0], ["Hf", "2e", 0, 0.5, 0.5], ["Ag", "1c", 0.5, 0.5, 0], ["N", "1b", 0, 0, 0.5]], "relaxed_in": "r²SCAN", "starting_structure": "a calculated one from the Alexandria database"}, "ground_state": {"method": "r²SCAN", "program": "dft", "energy_above_hull_meV_per_atom": 98, "magnetic_order": "none"}, "notes_on_the_results": {"notes": ["The plasma frequency is 3.54 eV in the ab plane and 2.65 along c, with a root mean square of 3.27. On their own k-mesh, these sums have 0.35 states per eV and atom at the Fermi level.", "The resistivity times λ is 19.1 × 10⁻¹⁶ Ω m² in the ab plane and 27.8 along c, with a harmonic mean of 21.3."]}, "run_times": {"this_property": ["r²SCAN single point with band energies, 3 runs (5 atoms, 500 k-points): from 18 s (bands at 100 k-points) to 24 s (bands at 320 k-points) on 4 vCPUs (Intel Xeon), summing to 65 s.", "BoltzTraP2, band interpolation and Boltzmann transport, 2 runs (5 atoms, 5 bands): 4 s (100 irreducible k-points) and 5 s (231 irreducible k-points) on 4 vCPUs (AMD EPYC).", "Together these used 4.9 vCPU-minutes."]}}